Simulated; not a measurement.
{"formula": "CaSe", "space_group": "Fm-3m", "property": "the electronic and static permittivities, Born charges and optical vibrations at Γ", "method": {"name": "the dielectric response, starting from the crystal as relaxed in PBE0", "program": "our DFT code", "run_in": "PBE0", "by_quantity": ["birefringence: PBE0, of the electrons alone, at long wavelengths; in size", "refractive index: PBE0, of the electrons alone, at long wavelengths"], "in_general": "Perturbation theory gives the electronic permittivity and, except in most magnets, the Born charges. Where it can't take the ground state's functional, another stands in. Harmonic vibrations give the ions' part. Against measurements, r²SCAN's electronic permittivity was typically 5% off (HSE06's 2%), at worst 31% high or 66% low, and the top frequency 3%. Across 120 crystals, r²SCAN's static permittivity was typically 4% off below 20, and 21% above. Our DFT code gives the electrons' response and force constants. A repeat uses VASP. Our own scripts take slopes where runs give only forces or Berry phases, impose symmetry and sum rules, find the modes, and apply Gonze and Lee's formulas.", "caveats": ["Our DFT code calculated the response to a field and the vibrations at Γ by perturbation theory in PBE0, for the relaxed crystal. The field's k-mesh was a little too coarse. So the response is corrected by two thirds of the change that r²SCAN shows from that mesh to a converged one, since HSE06's electronic permittivity changed by about that share in our tests."]}, "structure": {"cell": {"a": 5.945}, "sites": [["Ca", "4a", 0, 0, 0], ["Se", "4b", 0.5, 0.5, 0.5]], "relaxed_in": "PBE0", "starting_structure": "a measured one from the Crystallography Open Database"}, "values": {"electronic_permittivity": 4.92, "static_permittivity": 11.0, "refractive_index": 2.218, "birefringence": 0, "lowest_optical_vibration_at_Γ_in_cm⁻¹": 177, "highest_vibration_at_Γ_without_the_longitudinal_shift_in_cm⁻¹": 177, "highest_vibration_at_Γ_with_the_longitudinal_shift_in_cm⁻¹": 264}, "notes_on_the_results": {"notes": ["Our DFT code calculated the response to a field and the vibrations at Γ by perturbation theory in PBE0, for the relaxed crystal. The field's k-mesh was a little too coarse. So the response is corrected by two thirds of the change that r²SCAN shows from that mesh to a converged one, since HSE06's electronic permittivity changed by about that share in our tests. Uncorrected, its mean is 4.90.", "Electronic permittivity ε∞, with the ions held: 4.92. Well below the gap and above the vibrations, the mean gives a refractive index of 2.218.", "Born charges in e, as means over directions: Ca +2.32, Se −2.32.", "Static permittivity, with the ions free and the cell held: 11.0. The ions' part comes from the vibration at 177 cm⁻¹, whose kinetic energy is 66% Ca and 34% Se.", "Optical vibrations at Γ, without the longitudinal shift, in cm⁻¹: 177* (×3). Those marked * are infrared-active. With the field that a long polar wave brings, the highest frequency in any direction is 264 cm⁻¹."]}, "run_times": {"this_calculation": ["Our DFT code, PBE0 DFPT Γ-point phonons with their ground state (2 atoms, 6×6×6 k-mesh): 20 s on 16 vCPUs (Intel Xeon).", "Our DFT code, PBE0 single point (2 atoms, 4×4×4 k-mesh): 2 s on 16 vCPUs (Intel Xeon).", "Our DFT code, PBE0 DFPT permittivity and Born charges with their ground state, 2 runs (2 atoms): 8 s (4×4×4 k-mesh) and 15 s (6×6×6 k-mesh) on 16 vCPUs (Intel Xeon).", "Our DFT code, r²SCAN DFPT permittivity and Born charges with their ground state, 2 runs (2 atoms, 6×6×6 k-mesh): 5 s and 17 s (6×6×6 k-mesh for the field's response in a reduced basis) on 4 vCPUs (Intel Xeon).", "Together these used 13 vCPU-minutes."]}}